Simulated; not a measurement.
{"material": "amorphous SiO₂/largely crystalline HfO₂ with an oxide layer of 75% Lu and 25% Ba", "family": "dipole layers between amorphous silica and largely crystalline hafnia", "design": {"dopant": "Lu", "codopant": "Ba", "share": 25}, "added_cations_1e14_per_cm2": {"Ba": 1.81, "Lu": 5.44}, "method": "Learned potentials made this structure. NEP89 quenched the two films, and PET-MAD relaxed them, and then, with every mass set to 25 u, melted the middle of the stack at 5000 K, held it at 3200 K for 4.5 ps, cooled it to 1400 K in 9 ps and then to 100 K, and relaxed it. r²SCAN at 500 eV (PAW, Γ point, dipole correction) then relaxed it for up to 12 steps, towards 0.12 eV/Å. Atoms tagged 0 stayed where the potentials put them, and those tagged 2 moved as one body. The undoped stacks' and crystalline oxides' values were calculated beforehand in the DFT code, with the same PAW files. A threshold shift is the vacuum step of a blank, which is the same stack with a layer of HfO₂, less this stack's.", "check_against_measurements": "This method missed its check: for six elements, differences between mean shifts were 0.32 V off, where 0.25 was allowed and predicting no change gives 0.44. That supports a large change's direction, and not its size. The other quantities are unchecked. No measured shift was compared for Ba. No measured shift was compared for Lu.", "limits": "There is no silicon channel, gate metal or fixed charge, and the layer was put at the interface by hand. The potentials have no explicit long-range electrostatics. PET-MAD's energies favour large dipoles more than r²SCAN's do, so it probably exaggerates differences between layers. The slab's free faces can set its gap. The melt's height is fixed by an assumed volume for each oxide, which the added thickness mostly repeats.", "note": "This is one small glass. Its step scatters from glass to glass by 0.6 to 1.2 V, depending on the layer, so only the mean of many is a prediction. A state's shares are as the DFT code divides it among the atoms, and another division would give other shares.", "zero_of_the_shifts": "The blank only adds HfO₂ to HfO₂, which should shift nothing, yet its vacuum step lies 0.26 ± 0.05 V from that of the stack with no layer, for an unknown cause. So the zero of these shifts is unsure by about that much, and those from the blank were mostly more negative than the measured ones.", "threshold_shift_of_all_cells_V": {"mean": -0.548, "standard_error": 0.073, "cells": 128, "mean_from_the_stack_with_no_layer": -0.284}, "r2SCAN": {"vacuum_step_hafnia_less_silica_eV": -1.087, "slab_gap_eV": 3.843, "highest_filled_state_shares": {"O": 0.92, "Si": 0.04, "Hf": 0.0, "Lu": 0.01, "Ba": 0.03}, "lowest_empty_state_shares": {"O": 0.42, "Si": 0.0, "Hf": 0.57, "Lu": 0.0, "Ba": 0.0}, "threshold_shift_V": 0.061, "largest_force_left_eV_per_angstrom": 0.095, "dopants": {"Ba": {"effective_coordination_number": 4.43, "oxygen_bond_angstrom": 2.639, "share_of_its_oxygens_on_Si": 0.44, "share_of_its_oxygens_on_Hf": 0.56}, "Lu": {"effective_coordination_number": 5.52, "oxygen_bond_angstrom": 2.217, "share_of_its_oxygens_on_Si": 0.5, "share_of_its_oxygens_on_Hf": 0.58}}, "Si_O_Si_bridges": 40, "oxygens_on_one_Si": 15, "O_O_bonds": 0}, "structure_from_the_learned_potentials": {"cell_angstrom": [10.5, 10.5, 29.0], "elements": "O Si O Si O O O O O O Si O Si O O O O Si O Si O O O Si O O Si O O O O Si Si Si O O Si O Si O O O O O O O Si Si Si O Si O Si Si O Si O O O O Si O Si Si O O O O O O Si O O Hf O O O O O O O Hf O O Hf O O Hf Hf Hf Hf O O O O O Hf O O O O O Hf O Hf Hf Hf O Hf O Hf Hf O O O Hf O Hf Hf O O O O Hf O O O O O O Hf O O Hf O O Hf O O Hf Hf O O O O Lu Lu O Lu O O O O O Ba O Ba Lu O Lu Lu O O", "tags": "1000110001011011010110111001100111110001110011100010011110000100000001001121121222111222111222112121122121211221121121122122122221122211211222111111111111111111111", "positions_angstrom": [[1.688, 4.228, 9.507], [8.499, 0.38, 6.286], [6.005, 5.307, 7.878], [9.253, 5.872, 6.821], [9.488, 7.018, 13.472], [7.415, 1.239, 9.363], [2.183, 1.842, 8.067], [8.112, 10.235, 7.729], [0.698, 2.908, 6.147], [6.116, 9.452, 9.573], [9.8, 2.844, 6.994], [8.494, 5.54, 10.25], [2.711, 2.953, 9.26], [5.594, 0.103, 7.26], [0.549, 4.675, 11.926], [8.638, 2.305, 16.696], [1.512, 9.627, 7.736], [2.915, 2.384, 12.177], [10.091, 1.973, 8.33], [9.336, 6.766, 9.658], [6.657, 3.802, 10.048], [7.318, 10.379, 5.274], [4.148, 3.769, 9.258], [1.229, 5.29, 10.642], [3.253, 3.988, 12.33], [7.854, 5.862, 5.989], [1.434, 7.113, 5.972], [0.817, 8.81, 11.445], [2.783, 8.385, 9.71], [1.994, 0.681, 5.706], [9.397, 4.352, 7.36], [9.788, 9.329, 11.161], [8.507, 8.266, 13.651], [9.032, 1.514, 9.571], [9.064, 2.828, 10.598], [2.642, 2.062, 10.602], [5.011, 2.874, 6.071], [5.503, 6.865, 5.771], [4.252, 7.87, 5.779], [0.112, 4.197, 14.879], [3.254, 8.742, 12.392], [9.721, 0.277, 10.417], [9.069, 6.907, 8.085], [4.816, 9.271, 5.063], [9.015, 8.201, 10.301], [0.396, 6.452, 9.917], [3.398, 5.559, 12.65], [2.5, 8.381, 8.127], [2.096, 2.129, 6.462], [8.59, 2.023, 6.264], [2.319, 8.173, 11.24], [5.71, 4.23, 5.49], [5.738, 3.947, 8.755], [8.044, 4.11, 10.857], [7.296, 3.679, 15.003], [7.953, 2.242, 15.169], [4.91, 6.076, 12.658], [1.685, 7.072, 7.591], [0.053, 6.23, 5.853], [9.991, 10.393, 5.98], [1.025, 9.971, 6.205], [8.918, 9.452, 12.552], [6.66, 10.376, 8.442], [6.28, 5.552, 6.277], [3.852, 8.416, 7.246], [5.303, 1.534, 5.189], [3.381, 3.003, 6.037], [5.571, 2.79, 7.616], [1.128, 8.597, 5.377], [9.201, 1.627, 14.334], [5.718, 0.02, 5.637], [2.946, 6.941, 5.286], [0.821, 7.662, 19.692], [4.612, 5.446, 17.018], [6.388, 9.222, 22.117], [7.542, 9.972, 17.37], [1.24, 5.164, 20.091], [6.385, 3.975, 22.118], [8.045, 5.356, 20.316], [8.138, 3.649, 23.929], [8.137, 8.9, 23.93], [4.635, 5.089, 22.412], [1.039, 10.409, 20.303], [9.428, 4.841, 18.062], [9.97, 9.283, 19.64], [9.886, 9.223, 22.114], [1.144, 1.207, 23.877], [8.136, 10.338, 22.404], [5.609, 10.279, 15.992], [2.872, 0.356, 19.642], [7.758, 4.472, 16.945], [9.889, 1.248, 21.923], [4.638, 1.207, 23.876], [2.884, 3.976, 22.119], [4.967, 9.827, 14.15], [0.727, 10.495, 15.574], [4.638, 10.337, 22.405], [2.691, 9.47, 18.294], [1.135, 3.647, 23.937], [5.414, 0.778, 17.902], [3.218, 6.578, 17.934], [6.387, 6.499, 21.927], [2.886, 7.753, 23.509], [5.806, 3.68, 17.375], [2.886, 2.5, 23.504], [4.26, 2.347, 17.244], [9.887, 2.502, 23.505], [3.281, 4.008, 16.68], [9.269, 0.114, 16.104], [1.132, 8.9, 23.931], [1.136, 5.087, 22.411], [9.838, 6.025, 19.633], [5.651, 8.315, 16.23], [2.889, 1.253, 21.917], [6.577, 5.946, 17.91], [1.537, 8.947, 16.716], [4.632, 3.647, 23.933], [6.386, 6.482, 19.866], [2.586, 6.588, 19.777], [9.89, 3.972, 22.118], [8.13, 1.21, 23.874], [4.694, 10.361, 20.297], [1.143, 6.459, 23.881], [1.135, 10.339, 22.404], [0.555, 7.303, 16.404], [2.891, 6.503, 21.924], [2.885, 9.227, 22.122], [9.886, 6.499, 21.927], [8.138, 6.459, 23.882], [8.646, 8.961, 15.163], [6.472, 10.187, 19.258], [6.385, 1.249, 21.918], [4.638, 8.896, 23.93], [6.388, 7.751, 23.509], [4.579, 5.698, 20.15], [8.247, 10.228, 20.21], [9.887, 7.755, 23.506], [8.807, 7.633, 19.001], [6.983, 0.963, 15.155], [6.385, 2.502, 23.502], [8.139, 5.089, 22.409], [4.637, 6.456, 23.886], [2.827, 2.003, 18.585], [1.613, 1.939, 13.068], [3.9, 1.076, 15.786], [2.902, 0.133, 14.066], [7.563, 7.793, 16.982], [6.153, 8.284, 19.136], [0.548, 6.208, 14.624], [2.614, 6.171, 13.914], [6.966, 7.778, 13.482], [8.035, 6.022, 15.767], [5.22, 5.855, 15.255], [4.066, 1.406, 12.69], [0.806, 3.281, 17.165], [2.47, 6.355, 11.322], [6.034, 10.385, 11.836], [4.482, 7.734, 14.284], [10.227, 9.93, 17.797], [10.299, 3.115, 13.143], [6.922, 5.591, 13.816], [2.835, 8.773, 15.27], [7.954, 4.215, 12.448]]}, "structure_after_r2SCAN": {"cell_angstrom": [10.5, 10.5, 29.0], "elements": "O Si O Si O O O O O O Si O Si O O O O Si O Si O O O Si O O Si O O O O Si Si Si O O Si O Si O O O O O O O Si Si Si O Si O Si Si O Si O O O O Si O Si Si O O O O O O Si O O Hf O O O O O O O Hf O O Hf O O Hf Hf Hf Hf O O O O O Hf O O O O O Hf O Hf Hf Hf O Hf O Hf Hf O O O Hf O Hf Hf O O O O Hf O O O O O O Hf O O Hf O O Hf O O Hf Hf O O O O Lu Lu O Lu O O O O O Ba O Ba Lu O Lu Lu O O", "tags": "1000110001011011010110111001100111110001110011100010011110000100000001001121121222111222111222112121122121211221121121122122122221122211211222111111111111111111111", "positions_angstrom": [[1.681, 4.225, 9.448], [8.499, 0.38, 6.286], [6.005, 5.307, 7.878], [9.253, 5.872, 6.821], [9.538, 6.979, 13.38], [7.413, 1.241, 9.346], [2.183, 1.842, 8.067], [8.112, 10.235, 7.729], [0.698, 2.908, 6.147], [6.116, 9.456, 9.572], [9.8, 2.844, 6.994], [8.496, 5.526, 10.239], [2.714, 2.953, 9.241], [5.594, 0.103, 7.26], [0.542, 4.64, 11.872], [8.546, 2.179, 16.527], [1.512, 9.627, 7.736], [2.919, 2.331, 12.125], [10.091, 1.973, 8.33], [9.323, 6.762, 9.656], [6.665, 3.788, 10.035], [7.318, 10.379, 5.274], [4.15, 3.77, 9.261], [1.21, 5.268, 10.59], [3.246, 3.933, 12.255], [7.854, 5.862, 5.989], [1.434, 7.113, 5.972], [0.794, 8.789, 11.412], [2.782, 8.377, 9.701], [1.994, 0.681, 5.706], [9.397, 4.352, 7.36], [9.763, 9.306, 11.157], [8.487, 8.156, 13.588], [9.03, 1.495, 9.557], [9.072, 2.816, 10.571], [2.612, 2.037, 10.556], [5.011, 2.874, 6.071], [5.503, 6.865, 5.771], [4.252, 7.87, 5.779], [0.025, 4.093, 14.783], [3.203, 8.676, 12.366], [9.7, 0.261, 10.419], [9.069, 6.907, 8.085], [4.816, 9.271, 5.063], [8.98, 8.19, 10.295], [0.385, 6.451, 9.894], [3.385, 5.501, 12.553], [2.5, 8.381, 8.127], [2.096, 2.129, 6.462], [8.59, 2.023, 6.264], [2.279, 8.121, 11.206], [5.71, 4.23, 5.49], [5.738, 3.947, 8.755], [8.055, 4.095, 10.829], [7.097, 3.516, 14.891], [7.849, 2.12, 15.002], [4.889, 6.024, 12.547], [1.685, 7.072, 7.591], [0.053, 6.23, 5.853], [9.991, 10.393, 5.98], [1.025, 9.971, 6.205], [8.9, 9.406, 12.55], [6.66, 10.376, 8.442], [6.28, 5.552, 6.277], [3.852, 8.416, 7.246], [5.303, 1.534, 5.189], [3.381, 3.003, 6.037], [5.571, 2.79, 7.616], [1.128, 8.597, 5.377], [9.061, 1.578, 14.097], [5.718, 0.02, 5.637], [2.946, 6.941, 5.286], [0.644, 7.499, 19.591], [4.449, 5.268, 16.878], [6.192, 9.06, 21.985], [7.367, 9.832, 17.291], [1.05, 4.993, 19.953], [6.19, 3.813, 21.986], [7.856, 5.205, 20.19], [7.942, 3.487, 23.797], [7.942, 8.738, 23.798], [4.44, 4.927, 22.28], [0.854, 10.24, 20.179], [9.249, 4.672, 17.948], [9.799, 9.113, 19.506], [9.691, 9.061, 21.982], [0.948, 1.045, 23.745], [7.94, 10.176, 22.272], [5.517, 10.171, 15.92], [2.684, 0.208, 19.523], [7.595, 4.322, 16.823], [9.694, 1.086, 21.791], [4.442, 1.045, 23.744], [2.688, 3.814, 21.987], [4.922, 9.74, 14.059], [0.546, 10.411, 15.456], [4.442, 10.175, 22.273], [2.517, 9.341, 18.162], [0.939, 3.485, 23.805], [5.259, 0.65, 17.823], [3.09, 6.386, 17.844], [6.191, 6.337, 21.795], [2.69, 7.591, 23.377], [5.639, 3.523, 17.274], [2.69, 2.338, 23.372], [4.093, 2.199, 17.152], [9.691, 2.34, 23.373], [3.117, 3.839, 16.523], [9.109, -0.004, 16.019], [0.937, 8.738, 23.799], [0.941, 4.925, 22.28], [9.654, 5.861, 19.507], [5.511, 8.207, 16.131], [2.694, 1.091, 21.785], [6.4, 5.788, 17.779], [1.388, 8.861, 16.566], [4.437, 3.485, 23.801], [6.179, 6.288, 19.733], [2.393, 6.424, 19.655], [9.694, 3.81, 21.986], [7.934, 1.048, 23.742], [4.495, 10.183, 20.177], [0.947, 6.297, 23.749], [0.94, 10.177, 22.272], [0.5, 7.163, 16.304], [2.696, 6.341, 21.792], [2.69, 9.065, 21.99], [9.691, 6.337, 21.795], [7.943, 6.297, 23.75], [8.548, 8.797, 15.12], [6.29, 10.022, 19.173], [6.189, 1.087, 21.786], [4.442, 8.734, 23.798], [6.192, 7.589, 23.377], [4.384, 5.499, 20.056], [8.072, 10.047, 20.094], [9.691, 7.593, 23.374], [8.66, 7.47, 18.836], [6.967, 0.768, 15.062], [6.189, 2.34, 23.37], [7.943, 4.927, 22.277], [4.441, 6.294, 23.754], [2.651, 1.864, 18.485], [1.616, 1.876, 13.006], [3.802, 0.952, 15.673], [2.853, 0.032, 13.918], [7.416, 7.638, 16.891], [5.997, 8.111, 19.05], [0.543, 6.083, 14.515], [2.604, 6.102, 13.82], [6.964, 7.654, 13.375], [7.904, 5.87, 15.657], [5.104, 5.721, 15.151], [4.08, 1.357, 12.611], [0.652, 3.137, 17.066], [2.456, 6.314, 11.252], [6.12, 10.348, 11.87], [4.402, 7.661, 14.21], [10.057, 9.768, 17.672], [10.265, 3.032, 13.034], [6.804, 5.481, 13.734], [2.717, 8.703, 15.15], [7.959, 4.154, 12.418]]}, "run_times": ["melt and quench of 2 cells with the learned potential PET-MAD, 64 runs (163 atoms): 1,997 to 6,034 s each on 4 vCPUs (AMD EPYC, Intel Xeon).", "r²SCAN relaxation, 128 runs (163 atoms): 150 to 2,032 s each on 16 vCPUs (AMD EPYC, Intel Xeon).", "HSE06 single point, 4 runs (163 atoms): 460 to 1,134 s each on 16 vCPUs (AMD EPYC, Intel Xeon)."]}